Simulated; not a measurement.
{"title": "A matched pair for the selective deposition of Mo: MoF₆, with no inhibitor, on O-covered Ru and on Si₃N₄", "precursor": "MoF₆ [molybdenum hexafluoride]", "co-reactant": "H₂ [hydrogen]", "series": ["Selective deposition: MoF₆ [molybdenum hexafluoride], with no inhibitor, on two surfaces. The first is each member in turn, and the second is amorphous Si₃N₄ with 4.3 NH₂ and 4.3 NH per nm²"], "method": "Plane-wave PAW DFT, on periodic slabs. Learned potentials quenched any glass and proposed the poses and paths, and r²SCAN+rVV10 refined the lowest, so it gives the structures, bond lengths and charges. The other functionals' energies are single points on those structures, with hybrids only where the slab has a gap. A lower pose or path may exist, and only a few sorts of first reaction were searched.", "known_errors": "Such calculations failed our test of whether they predict a measured selectivity. A kinetic rule, which we fixed beforehand, turned their energies into a call of growth on one surface, on the other, or with no selectivity. It was right for 22 of 50 published cases (44%), where always saying “no selectivity” is right for 25. Of the 25 selective cases it got 6 and had 3 backwards, and it called 9 of the other 25 selective. Where all the functionals agreed it was right for 19 of 38. On 24 further cases it got 11, as does that same guess. This tests the slabs, the energies and that rule together, and says nothing of any one energy's accuracy. The simpler comparisons of rates that are given here weren't tested themselves, and neither they nor the methods' agreement should be read as a forecast of whether or where a film grows. Each surface is one small, ideal patch, which is taken to stay as it is. A rate is that of the most reactive site that was found, however scarce, so a face with few such sites can seem as reactive as one with many. Steps, grain boundaries, dirt, later reactions, the precursor's decomposition in the gas and the growth of nuclei are left out, so a ratio of first steps' rates isn't a film's selectivity. This method's transition states missed our check against measurements: r²SCAN+rVV10 put 18 of 19, mostly of small molecules on silicon and metals, lower against the gas than experiments do, and was off by 0.38 eV on average (76% of their mean size, or 3.7 decades in a rate at 250 °C), and rev-vdW-DF2 by 0.30 eV (59%). A second check judged r²SCAN+rVV10's mean errors by pass marks that we fixed beforehand. Its measurements are mostly of small molecules, and its desorptions mostly of weakly bound ones, near 200 K. The 55 free-energy barriers to desorption from metals were 22% off, mostly too high, which passes, but is no better than guessing one value for all (rev-vdW-DF2 was 30% off, mostly too low, and misses). Without Au and Ag r²SCAN+rVV10's error is 32%, which would miss. The 31 on bare oxides and graphite were 18% off, which passes (rev-vdW-DF2 was 29% off, and misses). The 20 prefactors of desorption were 1.5 decades off, mostly too high, which only just passes, but is no better than guessing one value for all. The 16 free-energy barriers to a first reaction on metals were 26% off, mostly too low, which misses (rev-vdW-DF2 was 26% off, mostly too low, and misses). The 14 free-energy barriers to a layer's decomposition on metals were 51% off, mostly too high, which misses, and is no better than guessing one value for all (rev-vdW-DF2 was 50% off, and misses). The worst was four times too high, in a perfect layer that left its fragments no free site, and 3 more layers gave no value. The 10 chances that a precursor reacts at a collision were 4.2 decades off, too high in 8, which misses, and is no better than guessing one value for all (rev-vdW-DF2 was 4.0 decades off, too high in 8, and misses). About half of those references are our estimates from the dose that saturates a face, whereas the calculation is for its best site. The 12 chances that H₂ or CH₄ reacts at a collision with a metal were 1.6 decades off, too high in 12, which passes (rev-vdW-DF2 was 1.0 decades off, too high in 10, and passes). The 43 full layers' densities were 27% off, which misses. On metals the outcome was right for 42 of 43 molecules that react on heating, and 18 of 27 that leave whole, which misses. Another 5 of its slowest cases hadn't ended. No rate was checked for a precursor of Mo, Ru or Hf, on a native oxide, or for any precursor on a layer. The Si₃N₄ slab isn't in its lowest form. The values here count from the slab as it was prepared, unless they say otherwise.", "definitions": "Energies are electronic ones, in eV, with no zero-point term. A binding energy, a top and a reaction energy count from the surface and the molecule apart, and are negative where they lie lower. A reaction's top is its highest saddle, or what stands in for one, and its products may lie higher still. Its barrier is that top above the whole molecule's bound state, as it's given. No barrier was searched between that state and the gas or a path's start, so the desorption barrier is taken as the binding's size. A reaction's values are those of the site where its path was followed, and its product may lie lower at another. A table of the fastest reaction's rates takes each method's own fastest at each temperature. A star marks what is bound to the surface, and ·H a molecule or ligand that has taken up a hydrogen.", "rates": {"about": "Rates are by transition-state theory, from each named method's energies on r²SCAN+rVV10's structures, with a value for each temperature. The spread is the range of the methods' logarithms. rev-vdW-DF2 and optB88-vdW are close kin, so their agreement shows little. Gases are ideal, with their translation, rigid rotation, symmetry number and spin. Calculated vibrations are r²SCAN+rVV10's harmonic ones, of the whole molecule and of the surface's light atoms that it engages. A small imaginary one counts as real, and any under 50 cm⁻¹ is raised to that. Estimated vibrations come from a rule of ours, which turns a gas's rigid motions into soft vibrations and is fitted to calculated ones, so their prefactors are only typical ones. On 919 calculated states, most of them outside that fit, it misses the free energy's thermal part by 12% on average (about 13-fold in a rate at 280 °C), and by far more with bulky ligands, so it's shifted to match a like calculated state where there is one. Every site is taken to cover 0.2 nm², to match the calculated one, to ignore its neighbours and to trap each molecule that strikes it while it's empty. Desorption follows from that by detailed balance. “At once” marks a constant over kT/h, about 10¹³ s⁻¹, where this theory fails and no spread is given. A reaction's rate is how fast an unreacted site is converted for good, if that were its only reaction. A product can fall back until its by-product leaves, or until a further step uses it up, which is assumed to take a second. Only the time that a site spends unreacted is counted, so a rate can exceed that step's. An H atom that splits off an arriving molecule on a metal is assumed not to return. The rate includes the wait for a molecule, so it can't exceed the collisions, and methods that all reach that limit may still differ on the barrier. Tunnelling, other conformers and a weakly bound molecule's free gliding are left out, so the spread isn't the whole error. These are single steps on an ideal face, and not rates of growth.", "celsius": [250, 400, 550], "pressures_Pa": {"precursor": 10, "co-reactant": 100}}, "surfaces": {"O-covered Ru": {"is": "Ru(0001), with a quarter layer of O in hcp hollows (2×2)", "work_function_eV": {"r²SCAN+rVV10": 5.29}}, "Si₃N₄": {"is": "amorphous Si₃N₄ with 4.3 NH₂ and 4.3 NH per nm²", "note": "This is one patch of 1.2 nm² of one glass, whose sites differ from each other and from other patches'. Its top has tetrahedra that share an edge, which may be unusually reactive.", "slab's_band_edges_from_the_vacuum_eV": {"r²SCAN+rVV10": {"highest_filled": -4.53, "lowest_empty": -0.76}, "HSE06-D3(BJ)": {"highest_filled": -5.15, "lowest_empty": -0.75}}}}, "precursor_on_the_clean_surfaces": {"O-covered Ru": {"cell": "1.01 nm², 68 atoms before the gas, 3×3 k-points and 570 eV", "whole_molecule": {"held_by": "2 bonds between its F and the face's Ru", "shortest_distances_Å": {"its F to the face's Ru": 2.12}, "its_most_stretched_bond": "Mo–F, by 11%", "bader_charge_of_the_bound_molecule_e": -0.77, "binding_energy_eV": {"r²SCAN+rVV10": -1.43, "rev-vdW-DF2": -0.83, "optB88-vdW": -1.02, "spread": "0.60 eV (42%)"}, "vibrations": "calculated", "desorption": {"log10_prefactor_per_second_at_400_C": 15.3, "log10_rate_constant_per_second": {"r²SCAN+rVV10": [2.8, 5.6, 7.3], "rev-vdW-DF2": [8.5, 10.1, 11.0], "optB88-vdW": [6.7, 8.6, 9.8], "spread": [5.7, 4.5, 3.7]}}}, "fastest_reaction_by_r²SCAN+rVV10_at_400_C": {"equation": "MoF₆ → MoF₅* + F*", "doubts": ["Some of these results are doubtful; see the notes after them."], "sort": "scission of its Mo–F bond", "lengths_at_its_top_Å": {"Mo–F, parting": 2.6}, "bader_charge_of_the_gas's_atoms_at_its_end_e": -0.75, "barrier_eV": {"rev-vdW-DF2": 0.21, "optB88-vdW": 0.27}, "reaction_energy_eV": {"r²SCAN+rVV10": -1.95, "rev-vdW-DF2": -1.47, "optB88-vdW": -1.64, "spread": "0.48 eV (25%)"}, "vibrations": "calculated", "log10_prefactor_per_second_at_400_C": 11.2, "notes_on_the_results": {"doubts": ["By r²SCAN+rVV10 at 400 °C its product mostly falls back, so its rate rests on the assumed further step, and would be higher if that is quicker.", "Its reaction energy is that of a lower form of the product, to which no way was calculated."]}}}, "Si₃N₄": {"cell": "1.16 nm², 105 atoms before the gas, 1×1 k-points and 570 eV", "whole_molecule": {"held_by": "1 bond between its Mo and the face's N and 4 hydrogen bonds between its F and the face's H", "shortest_distances_Å": {"its Mo to the face's N": 2.32, "its F to the face's H": 2.12}, "bader_charge_of_the_bound_molecule_e": -0.38, "binding_energy_eV": {"rev-vdW-DF2": -0.95, "optB88-vdW": -1.14, "HSE06-D3(BJ)": -1.15}, "vibrations": "calculated", "desorption": {"log10_prefactor_per_second_at_400_C": 17.3, "log10_rate_constant_per_second": {"r²SCAN+rVV10": [7.0, 9.3, 10.8], "rev-vdW-DF2": [9.7, 11.4, 12.5], "optB88-vdW": [7.9, 10.0, 11.3], "HSE06-D3(BJ)": [7.8, 9.9, 11.3], "spread": [2.7, 2.1, 1.7]}}}, "fastest_reaction_by_r²SCAN+rVV10_at_400_C": {"equation": "N–H* + MoF₆ → N–MoF₅* + HF", "doubts": ["Some of these results are doubtful; see the notes after them."], "sort": "exchange of its F with the face's N–H", "lengths_at_its_top_Å": {"N–H, parting": 1.43, "Mo–F, parting": 1.9, "Mo–N, forming": 2.2}, "barrier_eV": {"r²SCAN+rVV10": 0.59, "rev-vdW-DF2": 0.58, "optB88-vdW": 0.62, "HSE06-D3(BJ)": 0.6, "spread": "0.04 eV (7%)"}, "reaction_energy_with_the_by_product_in_the_gas_eV": {"r²SCAN+rVV10": -0.37, "rev-vdW-DF2": -0.33, "optB88-vdW": -0.47, "HSE06-D3(BJ)": -0.64, "spread": "0.31 eV (84%)"}, "desorption_barrier_of_the_by_product_eV": {"r²SCAN+rVV10": 0.44, "rev-vdW-DF2": 0.39, "optB88-vdW": 0.44, "HSE06-D3(BJ)": 0.35, "spread": "0.09 eV (20%)"}, "vibrations": "calculated", "log10_prefactor_per_second_at_400_C": 12.1, "notes_on_the_results": {"doubts": ["Another proposed path, which might be lower, came to nothing in DFT."]}}, "other_reactions": [{"equation": "MoF₆ → MoF₅* + F*, opening one of the face's Si–N bonds", "r²SCAN+rVV10": {"reaction_energy_eV": -1.85}, "notes_on_the_results": {"doubts": ["At 400 °C its product mostly falls back."]}}]}}, "co_reactant_on_the_clean_surface": {"O-covered Ru": {"cell": "1.01 nm², 68 atoms before the gas, 3×3 k-points and 540 eV", "whole_molecule": {"held_by": "2 bonds between its H and the face's Ru", "shortest_distances_Å": {"its H to the face's Ru": 1.75}, "its_most_stretched_bond": "H–H, by 18%", "bader_charge_of_the_bound_molecule_e": -0.02, "binding_energy_eV": {"r²SCAN+rVV10": -0.7, "rev-vdW-DF2": -0.54, "optB88-vdW": -0.46, "spread": "0.24 eV (34%)"}, "vibrations": "calculated", "desorption": {"log10_prefactor_per_second_at_400_C": 14.7, "log10_rate_constant_per_second": {"r²SCAN+rVV10": [8.7, 10.0, 10.9], "rev-vdW-DF2": [10.3, 11.3, 11.9], "optB88-vdW": [11.0, 11.9, 12.4], "spread": [2.3, 1.9, 1.5]}}}, "fastest_reaction_by_r²SCAN+rVV10_at_400_C": {"equation": "H₂ → H* + H*, on the face's metal atoms", "doubts": ["Some of these results are doubtful; see the notes after them."], "sort": "scission of its H–H bond on the face's metal atoms", "bader_charge_of_the_gas's_atoms_at_its_end_e": -0.46, "barrier_eV": {"r²SCAN+rVV10": 0.09, "rev-vdW-DF2": 0.1, "optB88-vdW": 0.14, "spread": "0.05 eV"}, "top_eV": {"r²SCAN+rVV10": -0.61, "rev-vdW-DF2": -0.44, "optB88-vdW": -0.32, "spread": "0.29 eV (48%)"}, "reaction_energy_eV": {"r²SCAN+rVV10": -0.86, "rev-vdW-DF2": -0.68, "optB88-vdW": -0.55, "spread": "0.31 eV (36%)"}, "vibrations": "calculated", "log10_prefactor_per_second_at_400_C": 12.9, "notes_on_the_results": {"doubts": ["By r²SCAN+rVV10 at 400 °C its H could return within a second, so its rate holds only if that H is carried off.", "Its reaction energy is that of a lower form of the product, to which no way was calculated."]}}, "log10_rate_of_the_fastest_reaction_per_site_per_second": {"r²SCAN+rVV10": [6.2, 6.2, 6.1], "rev-vdW-DF2": [6.2, 6.1, 6.0], "optB88-vdW": [6.2, 6.0, 5.8], "spread": [0.0, 0.2, 0.3]}, "other_reactions": [{"equation": "H₂ → H* + H*, with one H going to the face's O", "doubts": ["Some of these results are doubtful; see the notes after them."], "r²SCAN+rVV10": {"top_eV": 0.56, "reaction_energy_eV": -0.44}, "notes_on_the_results": {"doubts": ["At 400 °C its product mostly falls back.", "Its reaction energy is that of a lower form of the product, to which no way was calculated."]}}]}}, "co_reactant_on_what_the_precursor_leaves_at_250_C": {"Si₃N₄": {"the_fragment": "It's the product of N–H* + MoF₆ → N–MoF₅* + HF. The fragment is taken as given. By r²SCAN+rVV10 at 250 °C and 10 Pa it forms at 10^4.0 s⁻¹ for each site. That first reaction has doubts of its own. An atom that is called the face's may be the fragment's.", "cell": "1.16 nm², 110 atoms before the gas, 1×1 k-points and 570 eV", "whole_molecule": {"held_by": "no bond or hydrogen bond, going by distances", "shortest_distances_Å": {"its H to the face's Si": 3.14}, "bader_charge_of_the_bound_molecule_e": 0.0, "binding_energy_eV": {"r²SCAN+rVV10": -0.08, "rev-vdW-DF2": -0.09, "optB88-vdW": -0.11, "HSE06-D3(BJ)": -0.1, "spread": "0.03 eV"}, "vibrations": "calculated", "desorption": {"log10_prefactor_per_second_at_400_C": 12.4, "log10_rate_constant_per_second": {"r²SCAN+rVV10": [12.7, 12.6, 12.6], "rev-vdW-DF2": [12.6, 12.6, 12.5], "optB88-vdW": [12.4, 12.4, 12.4], "HSE06-D3(BJ)": [12.5, 12.5, 12.4], "spread": [0.3, 0.2, 0.2]}}}, "fastest_reaction_by_r²SCAN+rVV10_at_400_C": {"equation": "MoF₅* + H₂ → MoHF₄* + HF", "doubts": ["Some of these results are doubtful; see the notes after them."], "sort": "transfer of its hydrogen to the fragment's F", "lengths_at_its_top_Å": {"H–H, parting": 2.05, "Mo–F, parting": 3.18, "Mo–H, forming": 1.65}, "barrier_eV": {"r²SCAN+rVV10": 0.89, "rev-vdW-DF2": 0.95, "optB88-vdW": 1.01, "HSE06-D3(BJ)": 0.98, "spread": "0.12 eV (13%)"}, "top_eV": {"r²SCAN+rVV10": 0.81, "rev-vdW-DF2": 0.86, "optB88-vdW": 0.9, "HSE06-D3(BJ)": 0.88, "spread": "0.09 eV (11%)"}, "reaction_energy_with_the_by_product_in_the_gas_eV": {"r²SCAN+rVV10": 1.25, "optB88-vdW": 1.31, "HSE06-D3(BJ)": 0.86}, "the_same_with_the_product_settled_to_a_lower_form_which_the_rates_do_not_use_eV": {"r²SCAN+rVV10": 1.02, "rev-vdW-DF2": 0.99, "optB88-vdW": 1.09, "HSE06-D3(BJ)": 0.54, "spread": "0.55 eV (54%)"}, "desorption_barrier_of_the_by_product_eV": {"r²SCAN+rVV10": 0.64, "rev-vdW-DF2": 0.59, "optB88-vdW": 0.63, "HSE06-D3(BJ)": 0.6, "spread": "0.05 eV (8%)"}, "vibrations": "calculated", "log10_prefactor_per_second_at_400_C": 9.0, "notes_on_the_results": {"doubts": ["Its saddle is very loose, or another motion's."]}}, "log10_rate_of_the_fastest_reaction_per_site_per_second": {"r²SCAN+rVV10": [-6.8, -4.6, -3.3], "rev-vdW-DF2": [-7.2, -5.0, -3.6], "optB88-vdW": [-7.6, -5.2, -3.8], "HSE06-D3(BJ)": [-7.3, -5.1, -3.7], "spread": [0.8, 0.6, 0.5]}}}, "comparison": {"about": "These are calculated steps on ideal slabs, and no forecast of whether or where a film grows, even where the methods agree. A rule that we built on such steps called 22 of 50 published cases of selective deposition rightly (44%), where always saying “no selectivity” gets 25. What follows comes from the same states as the rates above. The precursor's uptake is how often an empty site gains it for at least a second. Where the bound molecule stays that long, every collision is assumed to count, less any that a calculated saddle before that state turns back. Otherwise it's the collisions times the chance of its likeliest reaction that leaves its central atom there. It has a range where a product can fall back or carry that atom off, or where the whole molecule, if it ignored its neighbours, would fill most sites but leaves within a second, as the further step that uses that state up takes a second or no time. Where r²SCAN+rVV10 has a by-product leave within that second, its calculated exit is the further step, and gives no range.", "log10_of_the_precursor's_uptake_on_O-covered Ru_over_that_on_Si₃N₄": {"r²SCAN+rVV10": [0.2, "-1.2 to 1.0", "-2.9 to 1.7"], "rev-vdW-DF2": ["-0.6 to 2.2", "-2.8 to 2.4", "-4.2 to 2.3"], "optB88-vdW": ["-0.7 to 0.5", "-2.7 to 1.7", "-5.1 to 2.0"], "spread": [2.0, 1.6, 2.2]}, "at_400_C": "By r²SCAN+rVV10, on O-covered Ru the precursor is taken up by reacting (MoF₆ → MoF₅* + F*), at about 10^2 s⁻¹, or at about 10^4 s⁻¹ if that product, which can fall back, is used up at once. On Si₃N₄ the precursor is taken up by reacting (N–H* + MoF₆ → N–MoF₅* + HF), at about 10^3 s⁻¹. Its calculated uptake is left undecided between the two by all 3 methods. It's over 1 s⁻¹ on both by r²SCAN+rVV10."}, "run_times": {"about": "Measured hours of all the calculations that this pair draws on, most of which other records share. A card is a GPU.", "programs": ["dft", "dft", "PET-MAD-S 1.6.0", "simple-dftd3 1.7"], "r²SCAN+rVV10": {"core_hours": 474.63}, "rev-vdW-DF2": {"core_hours": 58.66}, "optB88-vdW": {"core_hours": 32.08}, "HSE06-D3(BJ)": {"core_hours": 2.89, "card_hours": 0.09}, "searches, and other runs": {"core_hours": 150.58, "card_hours": 0.1}}}